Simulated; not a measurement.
{"formula": "Ag2SnF6", "space_group": "P4_2/mnm", "property": "band gap under pressure", "method": {"name": "r²SCAN, from cells of slightly less and more volume with the shape and atoms relaxed, at 0 K", "program": "dft", "known_error": "In our tests of r²SCAN on nine mostly stiff crystals without moments, the gap's dE/d ln V was on average 1.0 eV from the measured one and its dE/dP 7 meV per GPa, though a soft crystal's error per GPa can be many times that."}, "notes": ["The slopes leave out spin–orbit coupling, which can change them.", "The remaining notes are on the crystal's structure and ground state.", "r²SCAN puts Cu's and Ag's filled d levels too high, so such a compound's gap is typically 1 to 2 eV too narrow, and can close."], "caution": "Some of these results are doubtful; see the notes after them.", "structure": {"cell": {"a": 5.289, "c": 10.532}, "sites": [["Ag", "4e", 0, 0, 0.3382], ["Sn", "2a", 0, 0, 0], ["F", "4f", 0.2639, 0.2639, 0], ["F", "8j", 0.3186, 0.3186, 0.3628]], "relaxed_in": "r²SCAN", "starting_structure": "a calculated one from the Alexandria database"}, "values": {"gap_slope_with_pressure_meV_per_GPa": -71.3, "gap_slope_with_log_volume_eV": 3.52, "least_direct_gap_slope_with_log_volume_eV": 3.86, "hydrostatic_bulk_modulus_GPa": 49.3}, "ground_state": {"method": "r²SCAN", "program": "dft", "energy_above_hull_meV_per_atom": 9, "band_gap_eV": 1.72, "band_gap_with_spin_orbit_eV": 1.66, "magnetic_order": "none"}, "notes_on_the_results": {"notes": ["With 2% less and more volume (steps of 0.02 in ln V), and the shape and atoms relaxed, the pressure changes by +1.04 and −0.93 GPa, which is a bulk modulus of 49.3 GPa. Each 1% of volume changes a by 0.51% and c by −0.01%.", "The r²SCAN gap changes by −69 meV when squeezed and by +71 meV when stretched, so dE/d ln V is 3.52 eV and dE/dP is −71.3 meV per GPa.", "The least direct gap changes by −76 meV when squeezed and by +79 meV when stretched, so its dE/d ln V is 3.86 eV and its dE/dP is −78.3 meV per GPa.", "Its elastic constants didn't settle whether the structure is mechanically stable, and these results are for it with its symmetry kept.", "The remaining notes are on the crystal's structure and ground state.", "The crystal lies 9 meV per atom above another structure of this formula, one from our own calculations in space group C2/m."]}, "run_times": {"this_property": ["r²SCAN relaxation in a fixed cell, 7 runs (18 atoms, 128 k-points): from 7 s (1 step) to 12 s (3 steps) on 16 vCPUs (AMD EPYC), summing to 71 s.", "r²SCAN single point with band energies, 3 runs (18 atoms, 36 k-points, bands at 17 k-points): 10 to 14 s each on 4 vCPUs (AMD EPYC), summing to 34 s.", "Together these used 21 vCPU-minutes."]}}